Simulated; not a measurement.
{"formula": "Mn2Sn3O8", "space_group": "C2/m", "property": "Mössbauer parameters", "of": {"nucleus": "119Sn"}, "method": {"name": "r²SCAN", "program": "dft", "known_error": "In our tests its isomer shifts missed 27 measured ones by 0.12 mm/s on average, and its splittings were typically a quarter off, and too large for tin(II)."}, "notes": ["Those differ slightly, which adds to the error of any difference between the runs, and can by itself fail a check.", "The parameters are for atoms at rest. Velocities are for the γ ray of 23.87 keV. They are calculated without the U, on the structure and in the magnetic order that r²SCAN+U gave. The splitting has the sign of eQVzz, for the excited level's tabulated quadrupole moment Q of −132 mb (Stone, IAEA, INDC(NDS)-0833, 2021). A site's number counts its element's sites in the structure's order.", "The hyperfine field rests on the calculated magnetic order, leaves out its orbital and dipolar parts, and isn't given as a value. At Sb in Pd₂MnSb it was 15% too large (Phys. Rev. C 13, OSTI 7362589).", "The isomer shift is against CaSnO₃ or SnO₂, from the density at the nucleus by a straight line that is fitted to the measured shifts of 27 sites. How well it ranks similar crystals hasn't been tested.", "Spin–orbit coupling is left out, which can move the gradients at and beside Sn. In our tests it moved some heavy elements' by next to nothing, and Bi's in Bi₂Se₃ by over half.", "The gradients are those of the magnetic state, whose order, uneven filling of the orbitals or slight distortion can give a site a gradient or an asymmetry that the structure's symmetry forbids.", "Where the asymmetry is near 1, the signs and Vzz's axis say little.", "The remaining notes are on the crystal's structure and ground state.", "In our tests on oxides of divalent Mn or Ni, the gap in r²SCAN with a U was mostly too narrow, by up to 1.8 eV.", "r²SCAN+U can choose the wrong magnetic order, or give one to a crystal that really has none."], "structure": {"cell": {"a": 10.344, "b": 6.214, "c": 5.384, "beta": 102.25}, "sites": [["Mn", "4i", 0.2951, 0, 0.9089], ["Sn", "2a", 0, 0, 0], ["Sn", "4h", 0, 0.257, 0.5], ["O", "4i", 0.1016, 0, 0.3716], ["O", "4i", 0.3953, 0, 0.6162], ["O", "8j", 0.1187, 0.2252, 0.8676]], "relaxed_in": "r²SCAN+U (U = 1.7 eV on Mn)", "starting_structure": "a calculated one from the Alexandria database"}, "values": {"sites": {"Sn1": {"isomer_shift_mm_per_s": 0.26, "quadrupole_splitting_mm_per_s": 0.6, "Vzz_1e21_V_per_m2": -7.17, "asymmetry": 0.11, "Vzz_axis": "at 39° to its shortest bond (to O)", "contact_hyperfine_field_T": null}, "Sn2": {"isomer_shift_mm_per_s": 0.24, "quadrupole_splitting_mm_per_s": -0.58, "Vzz_1e21_V_per_m2": 6.23, "asymmetry": 0.9, "Vzz_axis": "at 61° to its shortest bond (to O)", "contact_hyperfine_field_T": null}}, "mean_isomer_shift_mm_per_s": 0.24}, "ground_state": {"method": "r²SCAN+U", "program": "dft", "energy_above_hull_meV_per_atom": 57, "magnetic_order": "antiferromagnetic"}, "notes_on_the_results": {"notes": ["At Sn1 the calculation gives a contact hyperfine field of size 14.8 T.", "At Sn2 the calculation gives a contact hyperfine field of zero.", "By Löwdin's projections, Sn1's valence shell holds 0.85 s and 1.52 p electrons, of which the p orbital along the axis of Vzz holds 0.51 electrons, and the two across it 0.51 each on average; Sn2's valence shell holds 0.84 s and 1.47 p electrons, of which the p orbital along the axis of Vzz holds 0.48 electrons, and the two across it 0.49 each on average. These counts move charge from anions to cations, so they compare only between sites with like neighbours, and to about 0.03 electron. In our tests an imbalance of under 0.2 electron followed the gradient poorly. In a few test crystals an s electron was worth about +3.6 mm/s of shift, and a p electron −0.4."]}, "run_times": {"this_property": ["r²SCAN single point, 2 runs (26 atoms, spin-polarised): 7 s (36 k-points) and 14 s (108 k-points) on 16 vCPUs (AMD EPYC).", "r²SCAN single point with electric field gradients (26 atoms, 108 k-points, spin-polarised): 25 s on 16 vCPUs (AMD EPYC).", "r²SCAN single point (26 atoms, 108 k-points, spin-polarised): 26 s on 16 vCPUs (AMD EPYC).", "Together these used 19 vCPU-minutes."]}}